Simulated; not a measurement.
{"material": "amorphous Si₂₂Te₇₈ oxide", "family": "optical oxide films and glasses", "design": {"base": "Te", "second": "Si", "second_percent": 22, "third": null, "third_percent": 0, "fourth": null, "fourth_percent": 0}, "nominal_atomic_percent": {"O": 66.67, "Si": 7.33, "Te": 26.0}, "method": "The learned potential PET-MAD-S 1.6 cooled 6 melts of about 100 atoms (starting temperature 2600 to 3200 K) at 57 to 70 K/ps, with its pressure corrected to DFT's, to 45% of their starting temperature, and then to 300 K in a few ps. r²SCAN+rVV10 then relaxed each glass's atoms and volume at 0 K. Springs kept the hot anions from pairing. So fast a quench leaves more disorder than a real glass has, and the composition may really crystallise or unmix. VASP then calculated the cells in r²SCAN+rVV10 at one k-point, without spin. A cell counts as relaxed if no force is over 0.15 eV/Å. A learned potential proposes how the ions follow a strain or a field, and directions in which it slides are pinned. That can leave one cell's modulus a fifth too high. The moduli are Voigt's averages, an upper bound. Neighbours are counted within 1.32 times the cation's usual distance to its three nearest anions, and their means are over the cations. The mean bond length averages each kind of bond's median. The formation energy is from the elements' crystals and molecules, whose runs had their own cutoff and k-meshes, with no correction. The electrons' responses are plain r²SCAN's. The spectrum is of independent electrons on a finer mesh, with the empty bands raised by HSE06's shift. Tauc's line is fitted where α is 30,000 to 200,000 per cm, and no gap is given where it ends well below the cells' lowest transitions. The index is at 633 nm, from ε∞ in a finite field, with that spectrum's dispersion.", "check_against_measurements": {"summary": "Against measurements on dense films and bulk glasses of oxides and oxynitrides, this method's mean error, and its root-mean-square error in a change, were: density 1% low and 5% (45 cases); Young's modulus 18% low and 21% (29 cases); index 1% high and 3% (34 cases); dielectric constant κ 3% low and 37% (76 cases); Tauc gap 13% low and 23% (31 cases, and 1 with no value). Over amorphous materials of all sorts, they were 1% high and 2% for 50 bond lengths, and 1% high and 13% for 53 coordination numbers. No formation energy or thermal conductivity was compared.", "properties": {"density": {"bar": "met", "least_change_taken_as_resolved": "12%"}, "Young's modulus": {"bar": "missed, with an error in a change of 21% (23% among films), against a bar of 11% and 64% for predicting no change", "least_change_taken_as_resolved": "26%"}, "refractive index": {"bar": "missed, with an error in a change of 4.1% among films, against a bar of 3.5% and 19% for predicting no change", "least_change_taken_as_resolved": "7%"}, "dielectric constant κ": {"bar": "missed, with an error in a change of 37% (45% among films), against a bar of 15% and 90% for predicting no change", "least_change_taken_as_resolved": "57%"}, "Tauc gap": {"bar": "missed, with an error in a change of 23%, against a bar of 9% and 39% for predicting no change", "least_change_taken_as_resolved": "26%"}, "mean bond length": {"bar": "missed, with an error in a change of 2.7% among films, against a bar of 2% and 22% for predicting no change", "least_change_taken_as_resolved": "4%"}, "mean coordination number": {"bar": "missed, with an error in a change of 13% (15% among films), against a bar of 10% and 69% for predicting no change", "least_change_taken_as_resolved": "17%"}}}, "density_g_per_cm3": {"mean": 5.012, "standard_error": 0.034, "cells": 6}, "youngs_modulus_gpa": {"mean": 51.847, "standard_error": 3.492, "cells": 5}, "refractive_index": {"mean": 2.051, "standard_error": 0.013, "cells": 4}, "static_dielectric_constant": {"mean": 16.931, "standard_error": 0.758, "cells": 4}, "tauc_gap_ev": {"mean": 3.561, "standard_error": 0.032, "cells": 4}, "mean_coordination": {"mean": 4.075, "standard_error": 0.038, "cells": 6}, "mean_bond_length_angstrom": {"mean": 1.894, "standard_error": 0.003, "cells": 6}, "formation_energy_ev_per_atom": {"mean": -1.481, "standard_error": 0.009, "cells": 6}, "reuss_lower_bound_on_youngs_modulus_gpa": 47.596, "neighbours": {"O": {"Si": {"number": 0.452, "median_distance_angstrom": 1.63}, "Te": {"number": 1.585, "median_distance_angstrom": 1.97}}, "Si": {"O": {"number": 4.114, "median_distance_angstrom": 1.63}}, "Te": {"O": {"number": 4.064, "median_distance_angstrom": 1.97}}}, "spectrum": {"note": "Near and below the gap it includes the defect states that so fast a quench leaves.", "photon_energy_ev": [2.6, 3.1, 3.6, 4.1, 4.6, 5.1, 5.6, 6.1, 6.6], "epsilon_2": [0.0, 0.0, 0.007, 0.461, 1.309, 2.671, 3.572, 4.298, 4.86]}, "notes_on_the_results": {"remarks": ["Cell 6 gave no elastic constants. They came out unstable, which this method's noise can cause.", "HSE06's highest filled and lowest empty levels at Γ, which may be a defect's, lie 3.82, 3.83, 3.66, 3.94 eV apart in the cells. It puts the six levels on each side of the gap 0.88 eV further apart, on average, than r²SCAN does.", "Tauc's line is fitted to the cells' mean r²SCAN spectrum of independent electrons, raised by that much, where α is 30,000 to 200,000 cm⁻¹. α first reaches 10,000 cm⁻¹ at 3.85 eV and 100,000 cm⁻¹ at 4.55 eV.", "The cells' own indices are 2.027, 2.035, 2.059, 2.084, and those cells' mean density is 5.004 g/cm³."]}, "run_times": ["melt and quench on the learned potential PET-MAD-S 1.6 (with VASP's single points, to correct its pressure), 6 runs (99 to 102 atoms): 3,096 to 5,848 s each on 4 vCPUs (AMD EPYC, Intel Xeon).", "r²SCAN+rVV10 relaxation in VASP, 6 runs (99 to 102 atoms): 457 to 1,050 s each on 16 vCPUs (AMD EPYC, Intel Xeon).", "r²SCAN response to a field in VASP, 4 runs (99 to 102 atoms): 812 to 2,603 s each on 16 vCPUs (AMD EPYC, Intel Xeon).", "r²SCAN response to a field in VASP (again, by damped steps, as the Born charges had missed their sum rule) (99 atoms): 2,524 s on 16 vCPUs (Intel Xeon).", "r²SCAN+rVV10 force constants in VASP, 4 runs (99 to 102 atoms): 335 to 624 s each on 16 vCPUs (AMD EPYC, Intel Xeon).", "r²SCAN+rVV10 elastic constants in VASP, 5 runs (99 to 102 atoms): 904 to 1,732 s each on 16 vCPUs (AMD EPYC, Intel Xeon).", "HSE06 levels in VASP, 4 runs (99 to 102 atoms): 130 to 209 s each on 16 vCPUs (AMD EPYC, Intel Xeon).", "r²SCAN optical spectrum in VASP, 4 runs (99 to 102 atoms): 353 to 874 s each on 16 vCPUs (AMD EPYC, Intel Xeon).", "r²SCAN+rVV10 elastic constants in VASP, with no result: 943 s on 16 vCPUs (AMD EPYC)."]}